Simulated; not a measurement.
{"formula": "LiBr·H2O", "space_group": "Cmcm", "property": "barrier to an ion's migration", "of": {"ion": "Li", "charge": 1, "mechanism": "interstitial", "path": "the easiest"}, "method": {"name": "r²SCAN in a supercell, on paths from nudged elastic bands in the learned potential PET-MAD", "program": "The DFT code, with UPET 0.3.1 and ASE 3.30 for the paths", "known_error": "For insulators' own interstitials we have compared only four barriers with measurements, and plain r²SCAN was 0.2 to 0.4 eV too low for F in three fluorites, and 0.06 for Ag in AgBr."}, "notes": ["The barrier is the least energy, above the lowest form of one isolated interstitial, at which the hops that were found join into an endless path. The energy to make the interstitial, its binding to other defects, and zero-point motion are left out.", "The supercell has 80 atoms and repeats every 11.2 Å, with the crystal's lattice held. The interstitial is made by adding Li⁺, against a uniform background charge, so no polaron goes with it.", "The potential's own figures, the hops' lengths and the size corrections come from structures that the learned potential PET-MAD relaxed and DFT didn't. The potential was trained on r²SCAN, and has no notion of charge.", "Each energy has its own size correction, for the strain between the defect and its periodic copies, which the potential finds in a cell of 320 atoms.", "The search follows a limited number of forms and hops, and can miss a lower path.", "Fixed settings of the search for hops, unless a run says otherwise: BFGS relaxes the defect's forms to 0.015 eV/Å or for 150 steps, whichever comes first. Each hop is first relaxed halfway along, in up to 5 of the roomiest ways past the atoms in between. Only hops that may bear on a barrier, and a few more, get a band, by one of those ways. Another way gets one only if its middle lies below that band's top, so a lower way can be missed. A band starts with 5 to 9 images between its ends, and has springs of 1 eV/Å² and the improved tangent. FIRE moves it to 0.3 eV/Å or for 25 steps, and then, with its top image climbing and looser limits for the others, to 0.04 eV/Å or for 80 steps. A band that passes a resting place is split there. A top image that hasn't settled is then moved on its own, by BFGS. A hop is given up if its ends relax to other places, if over 0.12 eV/Å is left on its top image, or if an atom jumps over 2.2 Å between images. In a larger cell BFGS relaxes each form and saddle to 0.01 eV/Å or for 110 steps, with a saddle kept from moving along its unstable mode, or along its band if none is found. It counts as lost there if its fastest atom's distance to one of its 4 nearest neighbours changes by over 0.3 Å. Any band still running 120 minutes into the search is stopped, and so is any relaxation at 180 minutes.", "Fixed settings of the denser bands in PET-MAD: up to 12 hops that still have no saddle, and may decide the easiest path or the barrier that was asked for, get such bands from two starts, and keep the lower. Those have 7 to 35 images between their ends, whatever number the run has set, and springs of 5 eV/Å². FIRE moves them whole for up to 250 steps, and only then do their top images climb, by BFGS. They are given up 220 minutes into the search, and in this potential the search's other two limits on time are 180 minutes longer than usual.", "Fixed settings of DFT's correction of a hop: it takes up to 10 quasi-Newton steps, which start from the potential's force constants and move no atom over 0.2 Å. They end once the next is predicted to change the energy by under 0.02 eV, or 0.06 after the last that is allowed, and that change is added. A saddle whose first forces reach 0.15 eV/Å (rms) is also tested by a step off it, if any step is left.", "The remaining notes are on the crystal's structure and ground state.", "The gap in r²SCAN is typically 20 to 30% too narrow, by our tests."], "values": {"barrier_eV": 0.28, "path_crosses_the_crystal": "in all three directions", "hops_calculated_in_DFT": [{"between": "form A and form A", "atoms_move_by_Å": [2.63, 2.63], "saddle_above_the_lowest_form_eV": 0.28}, {"between": "form A and form C", "length_Å": 2.81, "saddle_above_the_lowest_form_eV": 0.28}], "energy_above_the_lowest_form_eV": {"form A": 0.0, "form B": 0.04, "form C": 0.21}, "neighbours_of_the_ion_that_moves_farthest": {"at_the_limiting_saddle": "1 O at 1.92 Å and 2 Br at 2.44 Å", "nearest_other_atom_there": "H at 2.31 Å", "nearest_O_there_had_they_not_moved": "1.67 Å"}, "size_correction_in_the_barrier_eV": 0.0, "by_the_learned_potential_alone": {"barrier_eV": 0.33, "energies_along_the_limiting_hop_without_size_correction_eV": [0.0, 0.1, 0.27, 0.35, 0.26, 0.1, 0.01], "limiting_hop_bows_by_Å": 0.0}}, "structure": {"cell": {"a": 8.062, "b": 7.97, "c": 7.898}, "sites": [["Li", "4a", 0, 0, 0], ["Li", "4c", 0, 0.3068, 0.25], ["O", "8f", 0, 0.2573, -0.0013], ["H", "16h", 0.0946, 0.3056, 0.5614], ["Br", "8g", 0.2432, 0.0258, 0.25]], "relaxed_in": "r²SCAN", "starting_structure": "a measured one from the Crystallography Open Database"}, "ground_state": {"method": "r²SCAN", "program": "dft", "energy_above_hull_meV_per_atom": 0, "magnetic_order": "none"}, "notes_on_the_results": {"notes": ["As the potential relaxes it, without DFT, the interstitial can rest in several forms. Form A is at (0.00, 0.22, 0.75), with 2 O at 2.05 Å, 4 Br at 2.59 to 2.94 Å, 4 H at 2.28 Å and 2 Li at 2.87 Å. Form B, which is as low, is at (0.00, 0.50, 0.00), with 2 O at 2.04 Å, 4 Br at 2.76 Å, 4 H at 2.33 Å and 2 Li at 2.75 Å. Form C, which is 0.17 eV higher, is at (0.25, 0.25, 0.00), with 2 O at 2.08 Å, 4 Br at 2.69 to 2.78 Å and 3 H at 2.40 to 2.78 Å (2 atoms of H have moved up to 1.6 Å).", "On the potential's interstitial and saddle, r²SCAN found forces of 0.07 eV/Å (rms). Relaxing them in r²SCAN moved atoms by up to 0.07 Å. That took 1 step for the interstitial and 1 step for the saddle.", "Of 17 candidate hops, the potential has a finished band for 10. The search dropped 3 of the 17 beforehand, for lying over about 5 eV halfway or for sliding to another resting place. With no correction for the cell's size, it has the limiting hop's top at 0.35 eV. The lowest hops that this calculation left to the potential are one from form B to form B, in which 2 atoms move, but not in step, by 2.51 and 2.50 Å, with its top at 0.44 eV; one from form B to form C, in which 2 atoms move, but not in step, by 2.85 and 2.50 Å, at 0.48 eV; one from form A to form B, of 2.99 Å, at 0.54 eV. Those with no finished band include one from form A to form C, in which 2 atoms move, by 2.83 and 2.63 Å, whose roughly relaxed middle lies at 0.60 eV.", "Joining hops into one network in all three directions takes 0.28 eV, by a calculation that rests partly on structures which only the potential relaxed.", "In the supercell the potential has 0.33 eV for the saddle that limits its own easiest path, and on the same structures, with no atom moved, a second potential, PET-OMat, has 0.26 eV."]}, "run_times": {"this_property": ["The learned potential PET-MAD, relaxations and nudged elastic bands for an interstitial's hops, then single points of the smaller cell in PET-OMat (81 atoms, at least 10 paths, minima and saddles relaxed again with 321 atoms): 2.3 h on 16 vCPUs (AMD EPYC).", "The learned potential PET-MAD, finite-difference Hessian to precondition DFT's steps, 5 runs (81 atoms): 77 s to 1.7 min each on 4 vCPUs (AMD EPYC), summing to 7.9 min.", "r²SCAN single point, 10 runs (81 atoms, 1 k-point, charged cell): 9 to 18 s each on 4 vCPUs (AMD EPYC), summing to 2.1 min.", "Together these used 37 vCPU-hours."]}}